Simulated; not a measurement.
{"formula": "Nd3Tl", "space_group": "Pm-3m", "property": "magnetic ground state among collinear orders", "method": {"name": "r²SCAN", "program": "our DFT code", "known_error": "On metals with no moment on V to Ni or in an f shell in our tests, it told rightly whether a magnet has a net moment or is an antiferromagnet in 4 of 7, gave moments to 7 of 18 that have no magnetic order, and made weak magnets' moments several times too large. Its competing phases and elements may have used one too. Put on one zero, their energies agreed within 0.13 meV per atom in nine of ten, but about one magnetic run in fifty ended in another state."}, "notes": ["The moments are spins alone, and a site's is that within a sphere whose radius is about 0.4 of its atom's shortest bond.", "The values with spin–orbit coupling rest on a further run, with no atom moved and the spins started along c. All the others leave it out. That run, and the one without it on the same k-points, are VASP's in r²SCAN, since our DFT code can't add it with our PAW files that hold 4f electrons in the core. VASP's hold them there too.", "The polarisation is averaged over about 0.1 eV.", "Nd is calculated as trivalent, with its 4f electrons held in the core, so their moment and levels are left out. Its PAW file is pslibrary's, regenerated with an added f projector that was set by agreement with VASP.", "The ground state's values with spin–orbit coupling are our DFT code's without it, plus the changes that VASP finds in r²SCAN, since our DFT code can't add it with our PAW files that hold 4f electrons in the core."], "caution": "Some of these results are doubtful; see the notes after them.", "structure": {"cell": {"a": 4.988}, "sites": [["Nd", "3c", 0, 0.5, 0.5], ["Tl", "1a", 0, 0, 0]], "relaxed_in": "r²SCAN", "starting_structure": "a measured one from the Crystallography Open Database"}, "values": {"magnetic_order_without_4f_moments": "ferromagnetic", "kind_of_order_is_decided_in_this_method": false, "net_moment_without_4f_moments_μB_per_formula_unit": 1.22, "magnetisation_without_4f_moments_T": 0.12, "site_moments_without_4f_moments_μB": {"Nd": 0.28, "Tl": -0.04}, "spin_polarisation_at_fermi_level_percent_without_4f_moments": 2, "with_spin_orbit": {"sizes_of_spin_moments_without_4f_moments_μB": {"Nd": 0.28}, "net_spin_moment_without_4f_moments_μB_per_formula_unit": 1.26}, "without_it_on_the_same_k_points": {"sizes_of_spin_moments_without_4f_moments_μB": {"Nd": 0.28}, "net_spin_moment_without_4f_moments_μB_per_formula_unit": 1.25}, "list_of_orders": [{"order": "parallel spins", "energy_meV_per_magnetic_atom": 0}, {"order": "spins opposed in 1/3 of the Nd–Nd pairs at 4.99 Å (0.2 μB on only 1/3 of the Nd)", "energy_meV_per_magnetic_atom": 1.1}, {"order": "parallel spins (0.1 μB on Nd)", "energy_meV_per_magnetic_atom": 1.4}, {"order": "no moments", "energy_meV_per_magnetic_atom": 4.4}]}, "ground_state": {"method": "r²SCAN", "program": "our DFT code", "energy_above_hull_meV_per_atom": 11}, "notes_on_the_results": {"notes": ["By their coarse meshes of k-points, the list's energies can be several meV off.", "Its only moments lie outside the 4f shells of Nd. The real crystal's order would be set by the 4f moments, which are left out.", "Only estimates put some other structures of this formula higher, so one may still be lower. They rest partly on a stored DFT result in VASP's r²SCAN, shifted by a fit to the scale of our DFT code's r²SCAN, and partly on a structure that a learned potential relaxed, and DFT didn't.", "The magnetic order is undecided, since the lowest states are too close to rank with confidence. One of them has a net moment of 0.6 μB per formula unit, and the values are for another. DFT often gives a metal weak moments, outside its 4f shells, that the real one lacks, so this one's may not be real.", "This is the lowest state found from six collinear starts. The list's distances and energies, per Nd, are from rougher runs with fewer k-points, on the structure relaxed from parallel spins. With the two compared states relaxed and with the full k-points, the best other state lies 2.8 meV per Nd higher."]}}